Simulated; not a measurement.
{"material": "amorphous SiO₂/largely crystalline HfO₂ with an oxide layer of 75% Dy and 25% Ge", "family": "dipole layers between amorphous silica and largely crystalline hafnia", "design": {"dopant": "Ge", "codopant": "Dy", "share": 75}, "added_cations_1e14_per_cm2": {"Dy": 5.44, "Ge": 1.81}, "method": "Learned potentials made this structure. NEP89 quenched the two films, and PET-MAD relaxed them, and then, with every mass set to 25 u, melted the middle of the stack at 5000 K, held it at 3200 K for 4.5 ps, cooled it to 1400 K in 9 ps and then to 100 K, and relaxed it. r²SCAN in our DFT code at 500 eV (PAW, Γ point, dipole correction) then relaxed it for up to 12 steps, towards 0.12 eV/Å. Atoms tagged 0 stayed where the potentials put them, and those tagged 2 moved as one body. The undoped stacks' and crystalline oxides' values were calculated beforehand in our DFT code, with the same PAW files. A threshold shift is the vacuum step of a blank, which is the same stack with a layer of HfO₂, less this stack's. The learned potential is poor for open 4f shells, so it melted Y in place of Dy, and only the DFT relaxation tells the two apart. There Dy is trivalent, with its 4f electrons held in the core, so their levels are left out of the gap.", "check_against_measurements": "This method missed its check: for six elements, differences between mean shifts were 0.32 V off, where 0.25 was allowed and predicting no change gives 0.44. That supports a large change's direction, and not its size. The other quantities are unchecked. Measured with Dy alone, in other stacks: about −0.25 V from a 1 nm cap, of which an unknown share reached the interface (Van Elshocht et al., Journal of Vacuum Science and Technology B 27, 209, 2009). No measured shift was compared for Ge.", "limits": "There is no silicon channel, gate metal or fixed charge, and the layer was put at the interface by hand. The potentials have no explicit long-range electrostatics. PET-MAD's energies favour large dipoles more than r²SCAN's do, so it probably exaggerates differences between layers. The slab's free faces can set its gap. The melt's height is fixed by an assumed volume for each oxide, which the added thickness mostly repeats.", "note": "This is one small glass. Its step scatters from glass to glass by 0.6 to 1.2 V, depending on the layer, so only the mean of many is a prediction. A state's shares are as our DFT code divides it among the atoms, and another division would give other shares.", "caution": "Some of these results are doubtful; see the notes after them.", "zero_of_the_shifts": "The blank only adds HfO₂ to HfO₂, which should shift nothing, yet its vacuum step lies 0.26 ± 0.05 V from that of the stack with no layer, for an unknown cause. So the zero of these shifts is unsure by about that much, and those from the blank were mostly more negative than the measured ones.", "threshold_shift_of_all_cells_V": {"mean": -0.312, "standard_error": 0.073, "cells": 125, "mean_from_the_stack_with_no_layer": -0.043}, "r2SCAN": {"vacuum_step_hafnia_less_silica_eV": -0.53, "slab_gap_eV": 3.57, "highest_filled_state_shares": {"O": 0.94, "Si": 0.0, "Hf": 0.06, "Ge": 0.0, "Dy": 0.0}, "lowest_empty_state_shares": {"O": 0.57, "Si": 0.01, "Hf": 0.19, "Ge": 0.2, "Dy": 0.03}, "threshold_shift_V": -0.477, "largest_force_left_eV_per_angstrom": 0.068, "dopants": {"Dy": {"effective_coordination_number": 5.47, "oxygen_bond_angstrom": 2.285, "share_of_its_oxygens_on_Si": 0.6, "share_of_its_oxygens_on_Hf": 0.56}, "Ge": {"effective_coordination_number": 3.95, "oxygen_bond_angstrom": 1.75, "share_of_its_oxygens_on_Si": 0.25, "share_of_its_oxygens_on_Hf": 0.75}}, "Si_O_Si_bridges": 40, "oxygens_on_one_Si": 16, "O_O_bonds": 0}, "structure_from_the_learned_potentials": {"cell_angstrom": [10.5, 10.5, 29.0], "elements": "O Si O Si O O O O O O Si O Si O O O O Si O Si O O O Si O O Si O O O O Si Si Si O O Si O Si O O O O O O O Si Si Si O Si O Si Si O Si O O O O Si O Si Si O O O O O O Si O O Hf O O Hf Hf Hf Hf O Hf O O Hf O Hf Hf Hf Hf O Hf O O O Hf O O Hf Hf O O O O O O O O O O O Hf Hf O O O O O Hf O Hf Hf O Hf Hf O O O Hf O O O O O O O Hf O O O O O O O Ge O O Ge O O Dy Dy O O Dy O O O Dy O Dy O Dy O O", "tags": "011100111010010010100100011001100000111000110001110100000111101111111011211212222112122221111221122112222122121211212221211211122221121111121211111111111111111111111", "positions_angstrom": [[3.092, 1.121, 7.565], [10.374, 9.944, 9.994], [1.921, 6.752, 12.491], [6.319, 9.041, 11.225], [2.183, 6.984, 5.774], [3.866, 6.94, 7.815], [1.977, 2.242, 9.552], [9.832, 8.646, 9.137], [2.96, 0.609, 12.736], [9.058, 6.115, 8.483], [4.306, 10.278, 13.094], [5.565, 9.463, 7.407], [1.804, 0.98, 8.531], [2.981, 5.957, 10.164], [3.583, 2.873, 5.751], [0.832, 9.074, 6.412], [10.22, 3.335, 9.775], [8.568, 6.41, 6.973], [1.429, 10.232, 9.528], [7.041, 9.083, 7.968], [3.903, 4.361, 8.048], [10.33, 9.575, 11.558], [1.005, 6.893, 8.086], [4.42, 4.039, 6.534], [9.868, 6.897, 6.083], [5.494, 5.709, 9.607], [7.825, 3.686, 11.952], [9.535, 0.22, 5.404], [8.294, 2.97, 8.034], [5.607, 3.205, 14.938], [5.012, 9.964, 11.647], [8.001, 0.454, 5.937], [0.483, 0.132, 6.139], [3.167, 1.306, 5.96], [6.786, 10.088, 5.199], [8.024, 4.979, 6.35], [2.691, 5.545, 11.751], [9.406, 7.019, 12.92], [9.26, 6.152, 11.56], [7.524, 7.674, 7.215], [7.779, 2.079, 5.758], [0.487, 0.898, 7.586], [6.833, 9.098, 9.631], [0.211, 6.522, 15.219], [7.997, 10.326, 7.466], [5.934, 3.531, 6.741], [3.774, 6.914, 6.17], [8.924, 2.418, 9.439], [5.003, 1.753, 15.349], [0.566, 1.923, 11.83], [7.532, 3.424, 6.682], [9.174, 4.6, 12.011], [3.947, 5.738, 8.921], [5.308, 9.598, 5.81], [4.627, 8.132, 5.458], [0.841, 7.464, 6.562], [4.285, 0.281, 5.392], [7.817, 2.742, 10.61], [7.426, 9.576, 12.312], [9.362, 0.821, 9.811], [1.054, 3.0, 10.654], [4.343, 5.45, 5.706], [10.242, 7.054, 9.098], [6.341, 6.095, 10.923], [7.915, 6.479, 10.722], [10.289, 8.246, 19.96], [3.993, 5.201, 12.622], [1.757, 4.193, 11.442], [7.922, 2.633, 13.157], [1.712, 0.873, 5.328], [0.659, 6.045, 16.688], [4.219, 5.994, 16.052], [3.688, 3.096, 21.794], [8.64, 6.62, 14.773], [3.011, 3.467, 17.727], [8.889, 8.343, 23.749], [1.249, 8.338, 18.51], [10.186, 3.092, 23.377], [2.274, 8.344, 22.276], [4.938, 3.092, 23.378], [6.409, 10.092, 21.986], [6.411, 8.159, 18.359], [2.432, 1.353, 20.129], [8.938, 6.591, 21.791], [9.236, 10.047, 19.607], [8.888, 1.345, 23.748], [10.185, 6.591, 23.376], [10.187, 10.091, 23.378], [7.522, 1.342, 22.273], [9.221, 3.002, 19.75], [2.414, 8.583, 20.142], [3.462, 3.022, 19.641], [8.494, 0.573, 14.831], [8.938, 10.091, 21.791], [3.64, 8.345, 23.752], [1.793, 2.744, 16.231], [0.39, 0.222, 13.841], [3.639, 4.849, 23.753], [2.273, 4.845, 22.277], [3.691, 5.55, 18.012], [7.674, 4.771, 20.171], [0.83, 4.842, 23.799], [3.639, 1.345, 23.751], [8.889, 4.844, 23.749], [1.16, 6.594, 21.988], [0.801, 4.464, 16.679], [8.939, 3.092, 21.79], [6.082, 8.341, 23.797], [1.365, 8.987, 15.495], [6.411, 3.092, 21.988], [10.183, 1.334, 19.591], [4.937, 10.091, 23.378], [10.252, 10.163, 15.88], [7.734, 8.181, 20.037], [6.081, 1.342, 23.799], [10.25, 6.783, 17.85], [1.16, 3.092, 21.989], [1.16, 10.094, 21.989], [7.524, 4.842, 22.273], [7.669, 1.352, 20.098], [2.272, 1.344, 22.277], [9.178, 6.508, 19.659], [10.467, 9.727, 17.896], [7.522, 8.343, 22.274], [3.586, 10.198, 19.634], [2.833, 4.91, 19.898], [7.848, 9.988, 18.104], [3.688, 10.093, 21.793], [4.936, 6.591, 23.377], [6.409, 6.592, 21.986], [3.689, 6.595, 21.793], [7.535, 6.263, 18.106], [8.901, 8.567, 15.4], [0.831, 8.342, 23.801], [4.802, 1.588, 19.248], [4.743, 7.126, 18.56], [6.504, 0.96, 18.489], [7.806, 3.178, 18.03], [10.154, 4.731, 19.66], [0.831, 1.342, 23.801], [1.691, 2.856, 14.227], [6.081, 4.841, 23.799], [7.953, 4.83, 15.221], [0.283, 1.542, 16.43], [6.928, 4.664, 18.579], [5.77, 8.785, 16.553], [5.258, 4.314, 18.632], [1.53, 1.45, 13.266], [2.081, 6.794, 17.291], [5.51, 9.757, 19.212], [6.881, 9.358, 14.774], [7.832, 2.709, 15.426], [3.497, 1.576, 15.811], [5.332, 0.708, 14.056], [8.988, 0.634, 12.591], [6.775, 7.16, 14.324], [10.5, 6.5, 10.584], [5.79, 7.503, 11.524], [3.598, 8.323, 16.086], [6.556, 4.764, 11.963], [5.359, 5.361, 14.28], [4.111, 8.982, 14.031], [0.821, 8.223, 13.401], [6.166, 1.315, 16.467], [2.86, 9.538, 17.865]]}, "structure_after_r2SCAN": {"cell_angstrom": [10.5, 10.5, 29.0], "elements": "O Si O Si O O O O O O Si O Si O O O O Si O Si O O O Si O O Si O O O O Si Si Si O O Si O Si O O O O O O O Si Si Si O Si O Si Si O Si O O O O Si O Si Si O O O O O O Si O O Hf O O Hf Hf Hf Hf O Hf O O Hf O Hf Hf Hf Hf O Hf O O O Hf O O Hf Hf O O O O O O O O O O O Hf Hf O O O O O Hf O Hf Hf O Hf Hf O O O Hf O O O O O O O Hf O O O O O O O Ge O O Ge O O Dy Dy O O Dy O O O Dy O Dy O Dy O O", "tags": "011100111010010010100100011001100000111000110001110100000111101111111011211212222112122221111221122112222122121211212221211211122221121111121211111111111111111111111", "positions_angstrom": [[3.092, 1.121, 7.565], [10.341, 9.942, 9.92], [1.888, 6.688, 12.468], [6.209, 9.0, 11.134], [2.183, 6.984, 5.774], [3.866, 6.94, 7.815], [1.967, 2.255, 9.519], [9.816, 8.661, 9.032], [2.787, 0.574, 12.425], [9.058, 6.115, 8.483], [4.105, 10.218, 12.823], [5.565, 9.463, 7.407], [1.804, 0.98, 8.531], [2.936, 5.967, 10.12], [3.583, 2.873, 5.751], [0.832, 9.074, 6.412], [10.199, 3.354, 9.674], [8.568, 6.41, 6.973], [1.413, 10.231, 9.517], [7.041, 9.083, 7.968], [3.903, 4.361, 8.048], [10.215, 9.535, 11.462], [1.005, 6.893, 8.086], [4.42, 4.039, 6.534], [9.868, 6.897, 6.083], [5.475, 5.668, 9.56], [7.794, 3.674, 11.885], [9.535, 0.22, 5.404], [8.294, 2.97, 8.034], [5.434, 3.093, 14.767], [4.861, 9.9, 11.407], [8.001, 0.454, 5.937], [0.483, 0.132, 6.139], [3.167, 1.306, 5.96], [6.786, 10.088, 5.199], [8.024, 4.979, 6.35], [2.65, 5.511, 11.691], [9.183, 7.048, 12.818], [9.155, 6.156, 11.48], [7.524, 7.674, 7.215], [7.779, 2.079, 5.758], [0.487, 0.898, 7.586], [6.834, 9.071, 9.6], [0.024, 6.417, 14.899], [7.997, 10.326, 7.466], [5.934, 3.531, 6.741], [3.774, 6.914, 6.17], [8.923, 2.399, 9.405], [4.798, 1.637, 15.086], [0.423, 1.908, 11.682], [7.532, 3.424, 6.682], [9.13, 4.6, 11.92], [3.947, 5.738, 8.921], [5.308, 9.598, 5.81], [4.627, 8.132, 5.458], [0.841, 7.464, 6.562], [4.285, 0.281, 5.392], [7.815, 2.693, 10.572], [7.26, 9.565, 12.245], [9.335, 0.805, 9.732], [1.0, 3.006, 10.582], [4.343, 5.45, 5.706], [10.23, 7.074, 9.074], [6.28, 6.062, 10.886], [7.831, 6.452, 10.615], [10.045, 8.1, 19.598], [3.982, 5.133, 12.478], [1.693, 4.187, 11.379], [7.872, 2.614, 13.072], [1.712, 0.873, 5.328], [0.443, 5.914, 16.365], [4.057, 5.916, 15.826], [3.423, 2.949, 21.426], [8.412, 6.591, 14.672], [2.759, 3.381, 17.42], [8.623, 8.195, 23.38], [1.013, 8.217, 18.14], [9.92, 2.944, 23.008], [2.009, 8.196, 21.908], [4.672, 2.944, 23.01], [6.144, 9.944, 21.618], [6.153, 8.003, 18.063], [2.175, 1.202, 19.762], [8.672, 6.444, 21.423], [8.999, 9.908, 19.282], [8.623, 1.197, 23.38], [9.92, 6.444, 23.008], [9.921, 9.943, 23.009], [7.257, 1.194, 21.905], [8.974, 2.877, 19.393], [2.15, 8.439, 19.777], [3.222, 2.857, 19.303], [8.324, 0.5, 14.621], [8.672, 9.943, 21.423], [3.374, 8.197, 23.384], [1.558, 2.64, 15.975], [0.255, 0.187, 13.688], [3.374, 4.701, 23.384], [2.008, 4.698, 21.909], [3.46, 5.444, 17.778], [7.421, 4.634, 19.8], [0.564, 4.695, 23.431], [3.374, 1.198, 23.383], [8.624, 4.696, 23.381], [0.895, 6.446, 21.62], [0.517, 4.331, 16.352], [8.674, 2.945, 21.422], [5.817, 8.194, 23.428], [1.105, 8.854, 15.309], [6.145, 2.944, 21.62], [9.918, 1.206, 19.304], [4.671, 9.944, 23.01], [10.03, 10.099, 15.662], [7.493, 8.038, 19.692], [5.816, 1.194, 23.431], [9.98, 6.666, 17.468], [0.894, 2.945, 21.621], [0.895, 9.946, 21.62], [7.258, 4.694, 21.905], [7.401, 1.24, 19.737], [2.007, 1.196, 21.909], [8.943, 6.378, 19.308], [10.277, 9.674, 17.637], [7.257, 8.195, 21.905], [3.344, 10.051, 19.28], [2.579, 4.755, 19.589], [7.624, 9.835, 17.765], [3.423, 9.946, 21.425], [4.671, 6.444, 23.009], [6.144, 6.444, 21.618], [3.423, 6.447, 21.424], [7.289, 6.138, 17.726], [8.663, 8.508, 15.312], [0.566, 8.195, 23.432], [4.507, 1.414, 18.81], [4.517, 6.983, 18.376], [6.25, 0.764, 18.172], [7.593, 3.07, 17.658], [9.91, 4.608, 19.301], [0.566, 1.194, 23.432], [1.556, 2.812, 13.994], [5.816, 4.693, 23.43], [7.632, 4.797, 15.026], [0.011, 1.495, 16.21], [6.691, 4.538, 18.207], [5.482, 8.668, 16.292], [5.028, 4.161, 18.276], [1.396, 1.378, 13.076], [1.852, 6.62, 16.987], [5.285, 9.609, 18.936], [6.695, 9.358, 14.617], [7.644, 2.626, 15.28], [3.288, 1.461, 15.541], [5.126, 0.647, 13.767], [8.84, 0.609, 12.445], [6.597, 7.151, 14.145], [10.438, 6.569, 10.585], [5.7, 7.467, 11.443], [3.377, 8.163, 15.754], [6.52, 4.732, 11.898], [5.311, 5.267, 14.172], [3.831, 8.937, 13.748], [0.643, 8.137, 13.224], [5.973, 1.099, 16.143], [2.66, 9.373, 17.52]]}, "notes_on_the_results": {"known_limit": "Where our DFT code holds a lanthanide's 4f shell in the core, it uses pslibrary's PAW files with an added f projector. That projector was set by agreement with VASP, so a repeat in VASP isn't wholly independent. "}, "run_times": ["melt and quench of 2 cells with the learned potential PET-MAD, 64 runs (165 atoms): 2,456 to 5,057 s each on 4 vCPUs (AMD EPYC, Intel Xeon).", "r²SCAN relaxation in our DFT code, 128 runs (165 atoms): 150 to 1,393 s each on 16 vCPUs (AMD EPYC, Intel Xeon).", "HSE06 single point in our DFT code, 3 runs (165 atoms): 461 to 1,679 s each on 16 vCPUs (AMD EPYC, Intel Xeon)."]}